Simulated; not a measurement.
{"formula": "PaOCl", "space_group": "R-3m", "property": "relaxed structure and formation energy", "method": {"name": "r²SCAN+rVV10", "program": "our DFT code", "known_error": "On compounds of Pa to Cm in our tests, with or without rVV10, it missed over 50 measured formation enthalpies by 0.07 to 0.08 eV per atom and 147 volumes by 2.2% on average. Its competing phases and elements may have used any of our builds. Put on one zero, their energies agreed within 0.13 meV per atom in nine of ten, but about one magnetic run in fifty ended in another state."}, "notes": ["The values with spin–orbit coupling rest on a further run, with no atom moved and the spins started along c. All the others leave it out. With Pa to Cm we haven't tested the coupling's effect on the formation energy against measurement, and it can differ much between functionals and between programs.", "The hull is built from a list of measured and predicted phases of these elements, in the same method. Most of those were relaxed by a learned potential and then loosely by DFT, which in a few left the potential's cell as it was.", "In our tests the cohesive energies of Th to Cm missed by up to 1 eV per atom.", "The formation energy is relative to tetragonal Pa, O₂ molecules and Cl₂ molecules.", "Few compounds of Pa have been made, so a missing competing phase is likelier than usual.", "A partly filled 5f shell has several states in r²SCAN, and a calculation can end in one that is up to 0.1 eV per atom above the lowest, with another gap and another ranking of the magnetic orders.", "The moments on protactinium are the spins alone, without the orbital moment, which opposes the spin and is usually as large or larger. The real moments on protactinium, and their order, may be quite different, or they may vanish.", "Protactinium has no stable isotope, so this crystal is radioactive.", "Its two gaps alone don't show whether spin–orbit coupling has inverted the bands.", "r²SCAN+rVV10 can choose the wrong magnetic order, or give one to a crystal that really has none."], "caution": "Some of these results are doubtful; see the notes after them.", "structure": {"cell": {"a": 3.915, "c": 28.01}, "sites": [["Pa", "6c", 0, 0, 0.215], ["O", "6c", 0, 0, 0.1298], ["Cl", "6c", 0, 0, 0.3846]], "relaxed_in": "r²SCAN+rVV10", "before_relaxation": {"source": "a calculated one from the Alexandria database", "space_group": "R-3m", "cell": {"a": 3.922, "c": 30.128}, "sites": [["Pa", "6c", 0, 0, 0.2124], ["O", "6c", 0, 0, 0.1331], ["Cl", "6c", 0, 0, 0.3916]]}}, "values": {"formation_energy_eV_per_atom": -2.883, "energy_above_hull_meV_per_atom": 34, "cohesive_energy_eV_per_atom": 6.56, "band_gap_eV": 0.2, "gap_is_direct": true, "least_direct_gap_eV": 0.2, "density_g_per_cm3": 7.57, "volume_Å3_per_atom": 20.65, "magnetic_order": "antiferromagnetic", "kind_of_order_is_decided_in_this_method": true, "net_moment_μB_per_formula_unit": 0.0, "formation_energy_with_spin_orbit_eV_per_atom": -2.877, "band_gap_with_spin_orbit_eV": 0.17, "dimensions_of_bonding": 2, "is_polar": false, "nearest_neighbours_Å": {"Pa–O": 2.28, "Pa–Cl": 2.94}, "neighbours": {"Pa": "4 O (3 at 2.28 and 1 at 2.39 Å) and 3 Cl at 2.94 Å", "O": "4 Pa (3 at 2.28 and 1 at 2.39 Å)", "Cl": "3 Pa at 2.94 Å"}, "shortest_distances_of_other_pairs_Å": {"Pa–Pa": 3.53}, "lowest_mixture_of_other_formulas": [{"formula": "PaO2", "space_group": "Fm-3m", "share_of_atoms": 0.5, "formation_energy_eV_per_atom": -3.884, "structure_is_from": "the Materials Project"}, {"formula": "PaCl3", "space_group": "P6_3/m", "share_of_atoms": 0.444, "formation_energy_eV_per_atom": -2.192, "structure_is_by_analogy": true}, {"formula": "Pa", "share_of_atoms": 0.056}], "energy_above_that_mixture_meV_per_atom": 34}, "repeats": [{"of": "relaxation and ground state", "report": ["VASP relaxed PaOCl again in r²SCAN+rVV10, from our DFT code's structure but with its own starting spins, with VASP's own PAW files and energies of the elements. Our DFT code's values are in brackets.", "It has space group R-3m, with a = 3.919 Å (3.915 Å), c = 28.019 Å (28.010 Å), and no atom shifted by more than 0.002 Å within the cell.", "Formation energy: −2.896 eV per atom (−2.883).", "Volume: 20.71 Å³ per atom (20.65).", "Gap: 0.22 eV (0.20).", "Net moment: 0.00 μB per formula unit (0.00).", "Largest site moment: 0.85 μB (0.82).", "Magnetism: antiferromagnetic, with no net moment. Spins are opposed in 1/6 of the Pa–Pa pairs at 3.53 Å and in 1/3 at 3.92 Å. The spins form (012) layers 3.3 Å apart, two up and two down. The moments within atomic spheres, whose radii are about 0.4 of each atom's shortest bond and so grow with it, are Pa ±0.85 and ±0.77 μB.", "This is the lowest state found from ten collinear starts. On the structure relaxed from parallel spins, rougher runs with fewer k-points give the states these energies in meV per Pa, by the share of Pa–Pa pairs that are opposed: parallel, 0; none at 3.53 Å and all at 7.01 Å, +0.1; this order (1/6 at 3.53 Å and 1/6 at 7.01 Å), +10.5; 1/3 at 3.53 Å and 2/3 at 7.01 Å, +35; all at 3.53 Å and none at 7.01 Å, +117. With each relaxed and with the full k-points, this state lies 6.3 meV per Pa below parallel spins. The list leaves out further states, from +36 up.", "This order strains the crystal by up to 0.5% and shifts atoms by up to 0.06 Å, which is averaged out in the structure above. Before that averaging, half of Pa has 4 O (1 at 2.27, 2 at 2.32 and 1 at 2.43 Å) and half has 4 O (2 at 2.26, 1 at 2.29 and 1 at 2.35 Å)."], "run_times": {"this_calculation": ["The learned potential PET-OMat, finite-difference Hessian to precondition DFT's relaxation, 9 runs: from 8 s (6 atoms) to 15 s (24 atoms) on 4 vCPUs, summing to 1.7 min."]}}], "notes_on_the_results": {"notes": ["DFT reaches this structure both by itself and after a learned potential has taken the relaxation's first steps. No distortion of lower symmetry was looked for, except any that an order of spins or orbitals brings, so the crystal may be unstable against one.", "Through its 4 O and 3 Cl, Pa shares edges with 9 Pa.", "The strongest bonds, judged by their lengths, form layers, and the shortest contact between those is Cl–Cl at 3.65 Å.", "Learned potentials relaxed some other structures of this formula and put them higher, and DFT didn't calculate them, so one may still be lower.", "In its magnetic order, a distortion strains the crystal by up to 0.5% and shifts atoms by up to 0.06 Å, which is averaged out in the structure that is given. Before that averaging, half of Pa has 4 O (1 at 2.27, 2 at 2.32 and 1 at 2.42 Å) and half has 4 O (2 at 2.26, 1 at 2.29 and 1 at 2.36 Å).", "Its gap is called direct or indirect in the zone of the magnetic cell, which is 4 times as large as the crystal's primitive cell and folds its bands. r²SCAN puts the filled 5f levels of protactinium too high and the empty ones too low, so the real gap may be much wider than r²SCAN's, as it was by 1.5 to 2 eV in our tests of three dioxides."]}, "run_times": {"relaxation_and_ground_state": ["The learned potential PET-MAD, first guess at the structure, which DFT may not use (6 atoms): 13 s on 4 vCPUs (Intel Xeon).", "Our DFT code, r²SCAN+rVV10 single point, 8 runs (6 atoms): from 7 s (338 k-points, light settings) to 20 s (512 k-points, spin-polarised, light settings) on 4 vCPUs, summing to 99 s.", "Our DFT code, r²SCAN+rVV10 single point, 10 runs (spin-polarised, light settings): from 4 s (12 atoms, 169 k-points) to 37 s (24 atoms, 128 k-points) on 16 vCPUs, summing to 2.2 min.", "Our DFT code, r²SCAN+rVV10 relaxation, 10 runs (spin-polarised): from 6 s (6 atoms, 784 k-points, 3 steps) to 63 s (6 atoms, 800 k-points, 3 steps) on 16 vCPUs, summing to 3.4 min.", "Our DFT code, r²SCAN+rVV10 relaxation, 2 runs (6 atoms, 121 k-points, spin-polarised): 12 s (2 steps) and 22 s (6 steps) on 4 vCPUs (Intel Xeon).", "Our DFT code, r²SCAN+rVV10 single point, 2 runs (6 atoms, 338 k-points, spin-polarised, light settings): 38 to 45 s each on 4 vCPUs.", "Our DFT code, r²SCAN+rVV10 single point (12 atoms, 169 k-points, spin-polarised, light settings): 8 s on 16 vCPUs (AMD EPYC).", "Our DFT code, r²SCAN+rVV10 single point with band energies, 3 runs (24 atoms, spin-polarised): from 10 s (24 k-points, bands at 12 k-points) to 97 s (200 k-points, bands at 102 k-points) on 16 vCPUs, summing to 2.9 min.", "Our DFT code, r²SCAN+rVV10+SOC single point with band energies, 2 runs (24 atoms, 24 k-points): 31 s (bands at 12 k-points) and 77 s (with a search for the band edges over many further k-points) on 16 vCPUs.", "Together these used 3.0 vCPU-hours."]}}